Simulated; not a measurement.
{"formula": "Ga2AsP", "space_group": "R3m", "property": "surface energy and band edges", "of": {"face": "(0 1 -1 5)", "terminations": ["Ga, with P at 0.35 Å beneath it as cut", "As, with Ga at 0.29 Å beneath it as cut"]}, "method": {"name": "r²SCAN on a slab", "program": "dft"}, "notes": ["The cut breaks 5.9 Ga–P (2.36 to 2.39 Å) and 3.0 Ga–As (2.42 Å) bonds per nm², for the two new faces together.", "The slab's two sides differ, so its energy and stress are their means, and any pair of numbers is in the order of the terminations.", "The slab is bare and stoichiometric. A learned potential (PET-OMat) chose its cut.", "The remaining notes are on the crystal's structure and ground state.", "The gap in r²SCAN is typically 20 to 30% too narrow, by our tests."], "caution": "Some of these results are doubtful; see the notes after them.", "structure": {"cell": {"a": 3.93, "c": 19.261}, "sites": [["Ga", "3a", 0, 0, 0], ["Ga", "3a", 0, 0, 0.4952], ["As", "3a", 0, 0, 0.6224], ["P", "3a", 0, 0, 0.1226]], "relaxed_in": "r²SCAN", "starting_structure": "a calculated one from the Materials Project", "slab": {"atoms": 32, "thickness_A": 20.4, "surface_cell": {"a": 3.93, "b": 8.79, "gamma": 77.1}}}, "values": {"mean_surface_energy_J_per_m2": null, "ionisation_energy_eV": null, "electron_affinity_eV": null}, "ground_state": {"method": "r²SCAN", "program": "dft", "energy_above_hull_meV_per_atom": 10, "magnetic_order": "none"}, "notes_on_the_results": {"notes": ["As cut, the slab has an electric field inside, from a polar cut or from charge that passes between its sides, and it wasn't relaxed. Another termination of this face needn't have one. Such a field tilts a slab's levels, and makes its energy depend on its thickness. So its figures are unreliable, and none is given as a value.", "The remaining notes are on the crystal's structure and ground state.", "Another structure of this formula, one from Alexandria in space group I-42d, lies 6 meV per atom below the crystal."], "on_the_method": {"known_error": "None applies, since it gives no value."}}, "run_times": {"this_property": ["The learned potential PET-OMat, first guess at the structure, which DFT may not use (4 atoms): 6 s on 4 vCPUs (Intel Xeon).", "The learned potential PET-OMat, screening and relaxations of candidate slabs, 4 runs (at most 128 atoms): from 30 s (1 face) to 2.4 min (12 faces) on 16 vCPUs (AMD EPYC), summing to 4.8 min.", "r²SCAN relaxation in a fixed cell, 4 runs (cell with vacuum): from 22 s (28 atoms, 10 k-points, 4 steps) to 38 s (40 atoms, 10 k-points, 5 steps) on 16 vCPUs (AMD EPYC), summing to 2.0 min.", "r²SCAN single point, 9 runs: from 10 s (4 atoms, 180 k-points) to 70 s (28 atoms, 12 k-points, cell with vacuum) on 4 vCPUs, summing to 4.9 min.", "r²SCAN single point, 12 runs: from 24 s (32 atoms, 18 k-points, cell with vacuum) to 2.9 min (32 atoms, 98 k-points, cell with vacuum) on 16 vCPUs (AMD EPYC), summing to 13 min.", "r²SCAN single point with band energies, 2 runs (40 atoms, cell with vacuum): 62 s (12 k-points, bands at 21 k-points) and 63 s (9 k-points, bands at 20 k-points) on 16 vCPUs (AMD EPYC).", "r²SCAN single point with band energies, 2 runs (4 atoms, bands at 1 k-point): 6 s (108 k-points) and 7 s (196 k-points) on 4 vCPUs (AMD EPYC).", "HSE06 single point with band energies (4 atoms, 196 k-points, bands at 1 k-point): 13 s on 16 vCPUs (AMD EPYC).", "HSE06 single point, 2 runs (28 atoms, cell with vacuum): 5.3 min (4 k-points) and 6.3 min (8 k-points) on 16 vCPUs (AMD EPYC).", "Together these used 9.3 vCPU-hours.", "These runs were for 6 cuts of its faces together."]}}